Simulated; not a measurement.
{"series": "A free film of a compound in the phase antipolar orthorhombic (Pbca) with (201) faces, 3 layers of cations thick, at its crystal's own lattice, bare", "what_changes": "the compound", "about": "These values are gathered from the members' own records, and the series may have further members that aren't given here. A pair of members is compared in the methods that have both. The methods disagree on it if two put it in opposite orders, each by more than any stated margin, and it's otherwise too close to tell if one is within that margin. Signs are counted likewise. A percentage is null where the mean size is within the margin. Agreement between methods doesn't show that they're right.", "quantities": [{"quantity": "the mean surface energy of its two faces, in J/m²", "methods_and_checks": ["Single points, in VASP unless another code is named, on r²SCAN+rVV10 structures that the learned potential PET-MAD searched, at 0 K with static nuclei. One-shot HSE06 is HSE06's energy and levels on r²SCAN+rVV10's orbitals, without self-consistency. r²SCAN+rVV10's bare surface energies, as means over Wulff shapes, against 17 measured on oxides, nearly all by calorimetry on powders: 28% off on average (our mark is 25%), and 7 are too large in size; the changes between them are 79% off (mark 50%), and 37 of 49 go the right way. This missed our marks. The measurements disagree too: monoclinic ZrO2 has 3.45 J/m² by its heat of solution (Radha et al., 2009), and 1.93 by that of adsorbing water (Drazin and Castro, 2015). r²SCAN+rVV10's shifts of the outer atoms, against 18 from diffraction on TiO2, Al2O3, MgO and ZnO: 64% off on average (our mark is 40%), and 12 are too large in size; 16 of 18 have the right sign. This missed our marks. A search with twice the effort, from another seed, found a lower form, by over 0.02 J/m², in 0 of 40 bare films that keep their phase. The largest gain was 0.00 J/m², or 0% of their mean surface energy. The records give the forms so found, but a film with no such start may have missed as much."], "members": [{"member": "HfO2", "note": "A film that we count as having left this phase is 0.35 J/m² lower in r²SCAN+rVV10. Any faces with which it leaves its phase are passed over, so its faces needn't be those that it has at other thicknesses. It was cut through a plane of cations, which left at least one face grooved or stepped, with its outer plane only partly filled. Its layers here are equal groups of cations in order of their heights as cut, and one may span two planes. It's so thin that our marks say little about its phase. Its cut leaves two unlike faces.", "r²SCAN+rVV10": 2.102, "r²SCAN": 1.834, "PBEsol": 1.716, "LDA": 1.989, "one-shot HSE06": 1.65, "HSE06": 1.644}, {"member": "ZrO2", "note": "A film that we count as having left this phase is 0.28 J/m² lower in r²SCAN+rVV10. Any faces with which it leaves its phase are passed over, so its faces needn't be those that it has at other thicknesses. It was cut through a plane of cations, which left at least one face grooved or stepped, with its outer plane only partly filled. Its layers here are equal groups of cations in order of their heights as cut, and one may span two planes. It's so thin that our marks say little about its phase. Its cut leaves two unlike faces.", "r²SCAN+rVV10": 1.877, "r²SCAN": 1.63, "PBEsol": 1.528, "LDA": 1.808, "one-shot HSE06": 1.479, "HSE06": 1.478}, {"member": "Hf0.5Zr0.5O2", "note": "A film that we count as having left this phase is 0.29 J/m² lower in r²SCAN+rVV10. Any faces with which it leaves its phase are passed over, so its faces needn't be those that it has at other thicknesses. It was cut through a plane of cations, which left at least one face grooved or stepped, with its outer plane only partly filled. Its layers here are equal groups of cations in order of their heights as cut, and one may span two planes. It's so thin that our marks say little about its phase. Its cut leaves two unlike faces.", "r²SCAN+rVV10": 1.957, "r²SCAN": 1.7, "PBEsol": 1.594, "LDA": 1.872, "one-shot HSE06": 1.533, "HSE06": 1.528}], "agreement": {"margin": 0.02, "all methods": {"on_each_member's_sign": {"agree": 3, "disagree": 0}, "on_each_pair's_order": {"agree": 3, "disagree": 0}}, "r²SCAN against r²SCAN+rVV10": {"on_each_member's_sign": {"agree": 3, "disagree": 0}, "on_each_pair's_order": {"agree": 3, "disagree": 0}, "mean_difference": -0.257, "mean_absolute_difference_as_percent_of_the_mean_size": 13.0, "mean_absolute_difference_in_changes_between_members_as_percent_of_their_mean_size": 9.3}, "PBEsol against r²SCAN+rVV10": {"on_each_member's_sign": {"agree": 3, "disagree": 0}, "on_each_pair's_order": {"agree": 3, "disagree": 0}, "mean_difference": -0.366, "mean_absolute_difference_as_percent_of_the_mean_size": 18.5, "mean_absolute_difference_in_changes_between_members_as_percent_of_their_mean_size": 16.4}, "LDA against r²SCAN+rVV10": {"on_each_member's_sign": {"agree": 3, "disagree": 0}, "on_each_pair's_order": {"agree": 3, "disagree": 0}, "mean_difference": -0.089, "mean_absolute_difference_as_percent_of_the_mean_size": 4.5, "mean_absolute_difference_in_changes_between_members_as_percent_of_their_mean_size": 19.6}, "one-shot HSE06 against r²SCAN+rVV10": {"on_each_member's_sign": {"agree": 3, "disagree": 0}, "on_each_pair's_order": {"agree": 3, "disagree": 0}, "mean_difference": -0.425, "mean_absolute_difference_as_percent_of_the_mean_size": 21.5, "mean_absolute_difference_in_changes_between_members_as_percent_of_their_mean_size": 24.0}, "HSE06 against r²SCAN+rVV10": {"on_each_member's_sign": {"agree": 3, "disagree": 0}, "on_each_pair's_order": {"agree": 3, "disagree": 0}, "mean_difference": -0.429, "mean_absolute_difference_as_percent_of_the_mean_size": 21.7, "mean_absolute_difference_in_changes_between_members_as_percent_of_their_mean_size": 26.2}}}, {"quantity": "the film's energy over the compound's usual crystal, in meV per cation", "methods_and_checks": ["Single points, in VASP unless another code is named, on r²SCAN+rVV10 structures that the learned potential PET-MAD searched, at 0 K with static nuclei. One-shot HSE06 is HSE06's energy and levels on r²SCAN+rVV10's orbitals, without self-consistency. r²SCAN+rVV10's bare surface energies, as means over Wulff shapes, against 17 measured on oxides, nearly all by calorimetry on powders: 28% off on average (our mark is 25%), and 7 are too large in size; the changes between them are 79% off (mark 50%), and 37 of 49 go the right way. This missed our marks. The measurements disagree too: monoclinic ZrO2 has 3.45 J/m² by its heat of solution (Radha et al., 2009), and 1.93 by that of adsorbing water (Drazin and Castro, 2015). r²SCAN+rVV10's shifts of the outer atoms, against 18 from diffraction on TiO2, Al2O3, MgO and ZnO: 64% off on average (our mark is 40%), and 12 are too large in size; 16 of 18 have the right sign. This missed our marks. A search with twice the effort, from another seed, found a lower form, by over 0.02 J/m², in 0 of 40 bare films that keep their phase. The largest gain was 0.00 J/m², or 0% of their mean surface energy. The records give the forms so found, but a film with no such start may have missed as much."], "members": [{"member": "HfO2", "note": "A film that we count as having left this phase is 0.35 J/m² lower in r²SCAN+rVV10. Any faces with which it leaves its phase are passed over, so its faces needn't be those that it has at other thicknesses. It was cut through a plane of cations, which left at least one face grooved or stepped, with its outer plane only partly filled. Its layers here are equal groups of cations in order of their heights as cut, and one may span two planes. It's so thin that our marks say little about its phase. Its cut leaves two unlike faces.", "r²SCAN+rVV10": 1641.4, "r²SCAN": 1455.7, "PBEsol": 1362.9, "LDA": 1559.6, "one-shot HSE06": 1326.6, "HSE06": 1323.0}, {"member": "ZrO2", "note": "A film that we count as having left this phase is 0.28 J/m² lower in r²SCAN+rVV10. Any faces with which it leaves its phase are passed over, so its faces needn't be those that it has at other thicknesses. It was cut through a plane of cations, which left at least one face grooved or stepped, with its outer plane only partly filled. Its layers here are equal groups of cations in order of their heights as cut, and one may span two planes. It's so thin that our marks say little about its phase. Its cut leaves two unlike faces.", "r²SCAN+rVV10": 1491.2, "r²SCAN": 1316.7, "PBEsol": 1238.2, "LDA": 1442.6, "one-shot HSE06": 1213.6, "HSE06": 1213.2}, {"member": "Hf0.5Zr0.5O2", "note": "A film that we count as having left this phase is 0.29 J/m² lower in r²SCAN+rVV10. Any faces with which it leaves its phase are passed over, so its faces needn't be those that it has at other thicknesses. It was cut through a plane of cations, which left at least one face grooved or stepped, with its outer plane only partly filled. Its layers here are equal groups of cations in order of their heights as cut, and one may span two planes. It's so thin that our marks say little about its phase. Its cut leaves two unlike faces.", "r²SCAN+rVV10": 1541.4, "r²SCAN": 1360.8, "PBEsol": 1278.2, "LDA": 1480.6, "one-shot HSE06": 1244.9, "HSE06": 1242.2}], "agreement": {"margin": 3.0, "all methods": {"on_each_member's_sign": {"agree": 3, "disagree": 0}, "on_each_pair's_order": {"agree": 3, "disagree": 0}}, "r²SCAN against r²SCAN+rVV10": {"on_each_member's_sign": {"agree": 3, "disagree": 0}, "on_each_pair's_order": {"agree": 3, "disagree": 0}, "mean_difference": -180.0, "mean_absolute_difference_as_percent_of_the_mean_size": 11.6, "mean_absolute_difference_in_changes_between_members_as_percent_of_their_mean_size": 7.5}, "PBEsol against r²SCAN+rVV10": {"on_each_member's_sign": {"agree": 3, "disagree": 0}, "on_each_pair's_order": {"agree": 3, "disagree": 0}, "mean_difference": -265.0, "mean_absolute_difference_as_percent_of_the_mean_size": 17.0, "mean_absolute_difference_in_changes_between_members_as_percent_of_their_mean_size": 17.0}, "LDA against r²SCAN+rVV10": {"on_each_member's_sign": {"agree": 3, "disagree": 0}, "on_each_pair's_order": {"agree": 3, "disagree": 0}, "mean_difference": -63.7, "mean_absolute_difference_as_percent_of_the_mean_size": 4.1, "mean_absolute_difference_in_changes_between_members_as_percent_of_their_mean_size": 22.1}, "one-shot HSE06 against r²SCAN+rVV10": {"on_each_member's_sign": {"agree": 3, "disagree": 0}, "on_each_pair's_order": {"agree": 3, "disagree": 0}, "mean_difference": -296.0, "mean_absolute_difference_as_percent_of_the_mean_size": 19.0, "mean_absolute_difference_in_changes_between_members_as_percent_of_their_mean_size": 24.8}, "HSE06 against r²SCAN+rVV10": {"on_each_member's_sign": {"agree": 3, "disagree": 0}, "on_each_pair's_order": {"agree": 3, "disagree": 0}, "mean_difference": -299.0, "mean_absolute_difference_as_percent_of_the_mean_size": 19.2, "mean_absolute_difference_in_changes_between_members_as_percent_of_their_mean_size": 26.9}}}, {"quantity": "the film's gap, in eV", "methods_and_checks": ["Single points, in VASP unless another code is named, on r²SCAN+rVV10 structures that the learned potential PET-MAD searched, at 0 K with static nuclei. One-shot HSE06 is HSE06's energy and levels on r²SCAN+rVV10's orbitals, without self-consistency. The crystals' ionisation energies in HSE06, one-shot or self-consistent, against 9 from photoemission on oxides and GaN: 7% off on average (our mark is 10%), and 3 are too large in size; the changes between them are 71% off (mark 50%), and 24 of 27 go the right way. This missed our marks. A search with twice the effort, from another seed, found a lower form, by over 0.02 J/m², in 0 of 40 bare films that keep their phase. The largest gain was 0.00 J/m², or 0% of their mean surface energy. The records give the forms so found, but a film with no such start may have missed as much. One-shot gaps are wider than self-consistent ones by 10% in TiO2, 32% in CeO2, and within 5% of them in our other compounds that had both."], "members": [{"member": "HfO2", "note": "A film that we count as having left this phase is 0.35 J/m² lower in r²SCAN+rVV10. Any faces with which it leaves its phase are passed over, so its faces needn't be those that it has at other thicknesses. It was cut through a plane of cations, which left at least one face grooved or stepped, with its outer plane only partly filled. Its layers here are equal groups of cations in order of their heights as cut, and one may span two planes. It's so thin that our marks say little about its phase. Its cut leaves two unlike faces.", "r²SCAN+rVV10": 2.77, "one-shot HSE06": 3.9, "HSE06": 3.69}, {"member": "ZrO2", "note": "A film that we count as having left this phase is 0.28 J/m² lower in r²SCAN+rVV10. Any faces with which it leaves its phase are passed over, so its faces needn't be those that it has at other thicknesses. It was cut through a plane of cations, which left at least one face grooved or stepped, with its outer plane only partly filled. Its layers here are equal groups of cations in order of their heights as cut, and one may span two planes. It's so thin that our marks say little about its phase. Its cut leaves two unlike faces.", "r²SCAN+rVV10": 3.12, "one-shot HSE06": 4.31, "HSE06": 4.15}, {"member": "Hf0.5Zr0.5O2", "note": "A film that we count as having left this phase is 0.29 J/m² lower in r²SCAN+rVV10. Any faces with which it leaves its phase are passed over, so its faces needn't be those that it has at other thicknesses. It was cut through a plane of cations, which left at least one face grooved or stepped, with its outer plane only partly filled. Its layers here are equal groups of cations in order of their heights as cut, and one may span two planes. It's so thin that our marks say little about its phase. Its cut leaves two unlike faces.", "r²SCAN+rVV10": 3.18, "one-shot HSE06": 4.36, "HSE06": 4.18}], "agreement": {"margin": 0.05, "all methods": {"on_each_member's_sign": {"agree": 3, "disagree": 0}, "on_each_pair's_order": {"agree": 2, "disagree": 0, "too_close_to_tell": 1}}, "one-shot HSE06 against r²SCAN+rVV10": {"on_each_member's_sign": {"agree": 3, "disagree": 0}, "on_each_pair's_order": {"agree": 2, "disagree": 0, "too_close_to_tell": 1}, "mean_difference": 1.17, "mean_absolute_difference_as_percent_of_the_mean_size": 38.6, "mean_absolute_difference_in_changes_between_members_as_percent_of_their_mean_size": 14.6}, "HSE06 against r²SCAN+rVV10": {"on_each_member's_sign": {"agree": 3, "disagree": 0}, "on_each_pair's_order": {"agree": 2, "disagree": 0, "too_close_to_tell": 1}, "mean_difference": 0.983, "mean_absolute_difference_as_percent_of_the_mean_size": 32.5, "mean_absolute_difference_in_changes_between_members_as_percent_of_their_mean_size": 26.8}}}, {"quantity": "the crystal's ionisation energy through the film's faces, as their mean, in eV", "methods_and_checks": ["Single points, in VASP unless another code is named, on r²SCAN+rVV10 structures that the learned potential PET-MAD searched, at 0 K with static nuclei. One-shot HSE06 is HSE06's energy and levels on r²SCAN+rVV10's orbitals, without self-consistency. The crystals' ionisation energies in HSE06, one-shot or self-consistent, against 9 from photoemission on oxides and GaN: 7% off on average (our mark is 10%), and 3 are too large in size; the changes between them are 71% off (mark 50%), and 24 of 27 go the right way. This missed our marks. A search with twice the effort, from another seed, found a lower form, by over 0.02 J/m², in 0 of 40 bare films that keep their phase. The largest gain was 0.00 J/m², or 0% of their mean surface energy. The records give the forms so found, but a film with no such start may have missed as much. One-shot gaps are wider than self-consistent ones by 10% in TiO2, 32% in CeO2, and within 5% of them in our other compounds that had both."], "members": [{"member": "HfO2", "note": "A film that we count as having left this phase is 0.35 J/m² lower in r²SCAN+rVV10. Any faces with which it leaves its phase are passed over, so its faces needn't be those that it has at other thicknesses. It was cut through a plane of cations, which left at least one face grooved or stepped, with its outer plane only partly filled. Its layers here are equal groups of cations in order of their heights as cut, and one may span two planes. It's so thin that our marks say little about its phase. Its cut leaves two unlike faces.", "r²SCAN+rVV10": 7.7, "one-shot HSE06": 8.46, "HSE06": 8.48}, {"member": "ZrO2", "note": "A film that we count as having left this phase is 0.28 J/m² lower in r²SCAN+rVV10. Any faces with which it leaves its phase are passed over, so its faces needn't be those that it has at other thicknesses. It was cut through a plane of cations, which left at least one face grooved or stepped, with its outer plane only partly filled. Its layers here are equal groups of cations in order of their heights as cut, and one may span two planes. It's so thin that our marks say little about its phase. Its cut leaves two unlike faces.", "r²SCAN+rVV10": 7.38, "one-shot HSE06": 8.14, "HSE06": 8.15}, {"member": "Hf0.5Zr0.5O2", "note": "A film that we count as having left this phase is 0.29 J/m² lower in r²SCAN+rVV10. Any faces with which it leaves its phase are passed over, so its faces needn't be those that it has at other thicknesses. It was cut through a plane of cations, which left at least one face grooved or stepped, with its outer plane only partly filled. Its layers here are equal groups of cations in order of their heights as cut, and one may span two planes. It's so thin that our marks say little about its phase. Its cut leaves two unlike faces.", "r²SCAN+rVV10": 7.48, "one-shot HSE06": 8.25, "HSE06": 8.26}], "agreement": {"margin": 0.05, "all methods": {"on_each_member's_sign": {"agree": 3, "disagree": 0}, "on_each_pair's_order": {"agree": 3, "disagree": 0}}, "one-shot HSE06 against r²SCAN+rVV10": {"on_each_member's_sign": {"agree": 3, "disagree": 0}, "on_each_pair's_order": {"agree": 3, "disagree": 0}, "mean_difference": 0.763, "mean_absolute_difference_as_percent_of_the_mean_size": 10.2, "mean_absolute_difference_in_changes_between_members_as_percent_of_their_mean_size": 3.1}, "HSE06 against r²SCAN+rVV10": {"on_each_member's_sign": {"agree": 3, "disagree": 0}, "on_each_pair's_order": {"agree": 3, "disagree": 0}, "mean_difference": 0.777, "mean_absolute_difference_as_percent_of_the_mean_size": 10.3, "mean_absolute_difference_in_changes_between_members_as_percent_of_their_mean_size": 3.1}}}, {"quantity": "the mean surface stress, in N/m", "methods_and_checks": ["Single points, in VASP unless another code is named, on r²SCAN+rVV10 structures that the learned potential PET-MAD searched, at 0 K with static nuclei. One-shot HSE06 is HSE06's energy and levels on r²SCAN+rVV10's orbitals, without self-consistency. It hasn't been checked against measurements. A search with twice the effort, from another seed, found a lower form, by over 0.02 J/m², in 0 of 40 bare films that keep their phase. The largest gain was 0.00 J/m², or 0% of their mean surface energy. The records give the forms so found, but a film with no such start may have missed as much."], "members": [{"member": "HfO2", "note": "A film that we count as having left this phase is 0.35 J/m² lower in r²SCAN+rVV10. Any faces with which it leaves its phase are passed over, so its faces needn't be those that it has at other thicknesses. It was cut through a plane of cations, which left at least one face grooved or stepped, with its outer plane only partly filled. Its layers here are equal groups of cations in order of their heights as cut, and one may span two planes. It's so thin that our marks say little about its phase. Its cut leaves two unlike faces.", "r²SCAN+rVV10": 0.16}, {"member": "ZrO2", "note": "A film that we count as having left this phase is 0.28 J/m² lower in r²SCAN+rVV10. Any faces with which it leaves its phase are passed over, so its faces needn't be those that it has at other thicknesses. It was cut through a plane of cations, which left at least one face grooved or stepped, with its outer plane only partly filled. Its layers here are equal groups of cations in order of their heights as cut, and one may span two planes. It's so thin that our marks say little about its phase. Its cut leaves two unlike faces.", "r²SCAN+rVV10": 0.35}, {"member": "Hf0.5Zr0.5O2", "note": "A film that we count as having left this phase is 0.29 J/m² lower in r²SCAN+rVV10. Any faces with which it leaves its phase are passed over, so its faces needn't be those that it has at other thicknesses. It was cut through a plane of cations, which left at least one face grooved or stepped, with its outer plane only partly filled. Its layers here are equal groups of cations in order of their heights as cut, and one may span two planes. It's so thin that our marks say little about its phase. Its cut leaves two unlike faces.", "r²SCAN+rVV10": 0.32}]}]}